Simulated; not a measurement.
{"formula": "LiAg2AuBr6", "space_group": "P1", "property": "orbital make-up of the electronic states", "method": {"name": "r²SCAN+rVV10, with Löwdin's projections of the states", "program": "our DFT code", "known_error": "In our tests on 61 crystals, our DFT code and VASP agreed within 0.05 eV on a centre and 1 point on a share nine times in ten, but another choice of orbitals often changes a share by 10 to 60% of itself, and typically moves a centre by 0.1 eV, or by 0.3 for an early metal's d and 0.7 for a metal's p."}, "notes": ["Our DFT code projects the states on free atoms' orbitals, made orthogonal by Löwdin's method, and our own script averages over energy, so counts and shares are approximate.", "A shell's centre is the mean energy of the middle 80% of its filled states, over all its element's atoms, and its marks are the means around their 10% and 90% points. Its count includes its share of the bonds, so a formally empty shell has one too.", "Energies are from the valence-band top, and states are counted down to −12 eV, or −17 for Br 4p. A shell may have gaps between its marks, so its centre is a mean and needn't be a level. Weight in a distant band can pull a mark far out, and the centre too.", "The shares of the highest filled and the lowest empty state are means over any states that are degenerate with them. Those within 0.3 eV can differ, since a flatter band nearby can outweigh that state.", "The rest of the states lies in shells that aren't named, such as most elements' outer s, or in no orbital, as between the atoms. Most metals' empty p shells aren't projected on, so their neighbours' counts and shares take in part of that weight.", "These states are calculated without spin–orbit coupling, which would split Au 5d and Br 4p.", "The remaining notes are on the crystal's structure and ground state.", "r²SCAN+rVV10 puts Cu's and Ag's filled d levels too high, so such a compound's gap is typically 1 to 2 eV too narrow, and can close."], "caution": "The crystal's structure or ground state is in some doubt; see the notes after the results.", "values": {"filled_shells": {"Ag 4d": {"electrons_per_atom": 9.9, "centre_eV": -2.55, "lower_mark_eV": -3.8, "upper_mark_eV": -1.0}, "Au 5d": {"electrons_per_atom": 9.3, "centre_eV": -4.4, "lower_mark_eV": -6.1, "upper_mark_eV": -2.1}, "Br 4p": {"electrons_per_atom": 5.4, "centre_eV": -2.65, "lower_mark_eV": -5.0, "upper_mark_eV": -0.8}}, "shares_within_0.3_eV_of_the_valence_band_top_percent": {"Br 4p": 63, "Ag 4d": 33, "Au 5d": 2, "the rest": 2}, "shares_within_0.3_eV_of_the_conduction_band_bottom_percent": {"Br 4p": 66, "Au 5d": 25, "Ag 4d": 5, "the rest": 4}, "shares_of_the_highest_filled_state_percent": {"Br 4p": 63, "Ag 4d": 35, "Au 5d": 1, "the rest": 2}, "shares_of_the_lowest_empty_state_percent": {"Br 4p": 65, "Au 5d": 27, "Ag 4d": 2, "the rest": 6}}, "structure": {"cell": {"a": 6.795, "b": 7.189, "c": 6.898, "alpha": 87.8, "beta": 64.86, "gamma": 62.78}, "sites": [["Li", "1a", 0, 0, 0], ["Ag", "1a", 0.6133, 0.6225, 0.1804], ["Ag", "1a", 0.6065, 0.1509, 0.7393], ["Au", "1a", -0.0172, 0.5745, 0.5353], ["Br", "1a", 0.1329, 0.8101, 0.6047], ["Br", "1a", 0.1434, 0.3302, 0.7595], ["Br", "1a", 0.4246, 0.8821, 0.9493], ["Br", "1a", 0.5553, 0.2895, 1.1263], ["Br", "1a", 0.8305, 0.3522, 0.4488], ["Br", "1a", 0.8006, 0.8263, 0.3196]], "relaxed_in": "r²SCAN+rVV10", "starting_structure": "a calculated one from the Alexandria database"}, "ground_state": {"method": "r²SCAN+rVV10", "program": "our DFT code", "energy_above_hull_meV_per_atom": 56, "magnetic_order": "none"}, "notes_on_the_results": {"notes": ["The remaining notes are on the crystal's structure and ground state.", "The crystal's relaxation moved far from the starting structure."]}, "run_times": {"this_property": ["Our DFT code, r²SCAN+rVV10 single point with density of states (10 atoms, 150 k-points, 891-point k-mesh for the density of states): 1.8 min on 16 vCPUs (Intel Xeon)."]}}